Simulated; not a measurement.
{"formula": "C13H10N4O4", "space_group": "P-1", "property": "effective masses", "method": {"name": "r²SCAN+rVV10 without spin–orbit coupling or phonons, as the bare bands' conductivity masses, averaged over each edge's carriers at 300 K", "program": "The DFT code and BoltzTraP2 26.3.1"}, "notes": ["A carrier's mass is the harmonic mean over directions.", "The distance to the next band is the least at one k-point, among the states within 0.1 eV of the edge.", "Coordinates of k are in the reciprocal axes of the conventional cell.", "The remaining notes are on the crystal's structure and ground state.", "In a crystal of molecules, the gap in r²SCAN+rVV10 was typically 35 to 45% narrower than by G₀W₀ in our tests."], "caution": "Some of these results are doubtful; see the notes after them.", "values": {"electron_mass_mₑ": 2.9, "electron_masses_by_direction_mₑ": {"at 12° from [101]": 1.2, "at 14° from [1−1−1]": 8.2, "at 16° from [11−1]": 15}, "electron_density_of_states_mass_mₑ": 4.4, "effective_density_of_conduction_states_at_300_K_per_cm3": 2.3e+20, "conduction_bottom_at": "zone-boundary point k = (0.5, 0.5, 0)", "distance_to_the_next_conduction_band_eV": 0.06, "hole_mass_mₑ": 5.6, "hole_masses_by_direction_mₑ": {"at 19° from a": 2.5, "at 14° from [11−1]": 9.6, "at 20° from [1−1−1]": 27}, "hole_density_of_states_mass_mₑ": 7.9, "effective_density_of_valence_states_at_300_K_per_cm3": 5.6e+20, "valence_top_at": "near k = (0.39, −0.21, 0)", "distance_to_the_next_valence_band_eV": 0.01}, "structure": {"cell": {"a": 7.472, "b": 8.648, "c": 10.096, "alpha": 75.79, "beta": 74.63, "gamma": 76.84}, "sites": [["C", "2i", 0.0333, 0.0718, 0.2389], ["C", "2i", 0.0616, 0.7271, 0.005], ["C", "2i", 0.0794, 0.3, 0.0463], ["C", "2i", 0.1104, 0.9539, 0.8111], ["C", "2i", 0.1269, 0.2002, 0.167], ["C", "2i", 0.1609, 0.854, 0.9329], ["C", "2i", 0.2575, 0.5063, 0.5599], ["C", "2i", 0.2903, 0.5601, 0.6689], ["C", "2i", 0.3187, 0.3465, 0.5427], ["C", "2i", 0.3799, 0.4501, 0.7654], ["C", "2i", 0.3731, 0.7891, 0.0892], ["C", "2i", 0.4075, 0.237, 0.6401], ["C", "2i", 0.4355, 0.2862, 0.7546], ["H", "2i", 0.0721, -0.0065, 0.332], ["H", "2i", 0.0895, 0.6514, 0.1026], ["H", "2i", 0.1559, 0.3972, 0.9918], ["H", "2i", 0.1832, 0.0542, 0.7565], ["H", "2i", 0.2463, 0.6862, 0.6768], ["H", "2i", 0.2969, 0.309, 0.4546], ["H", "2i", 0.3231, 0.6743, 0.1311], ["H", "2i", 0.3633, 0.9875, 0.932], ["H", "2i", 0.4052, 0.4905, 0.8512], ["H", "2i", 0.4594, 0.1124, 0.6283], ["O", "2i", 0.09, 0.7568, 0.4856], ["O", "2i", 0.1399, 0.5742, 0.3601], ["O", "2i", 0.3324, 0.1339, 0.3143], ["O", "2i", 0.3533, 0.3492, 0.1508], ["N", "2i", 0.1565, 0.6197, 0.4623], ["N", "2i", 0.2798, 0.2297, 0.2141], ["N", "2i", 0.3033, 0.886, 0.9808], ["N", "2i", 0.4893, 0.8307, 0.1429]], "relaxed_in": "r²SCAN+rVV10", "starting_structure": "a measured one from the Crystallography Open Database"}, "ground_state": {"method": "r²SCAN+rVV10", "program": "dft", "energy_above_hull_meV_per_atom": 418, "magnetic_order": "none"}, "notes_on_the_results": {"notes": ["The remaining notes are on the crystal's structure and ground state.", "Its volume ends 8% smaller than in the measured structure from which it began. The calculation leaves out thermal and zero-point expansion."], "on_the_method": {"known_error": "We have no test on crystals of molecules or on bands as narrow as its holes', whose masses depend strongly on the functional, and whose real carriers often hop as small polarons."}}, "run_times": {"this_property": ["r²SCAN+rVV10 single point with band energies, 6 runs (62 atoms, 18 k-points): from 8 s (bands at 1 k-point) to 50 s (bands at 320 k-points) on 16 vCPUs (AMD EPYC), summing to 3.3 min.", "BoltzTraP2, band interpolation and Boltzmann transport (62 atoms, 6 bands, 564 irreducible k-points): 6 s on 4 vCPUs (AMD EPYC).", "Together these used 53 vCPU-minutes."]}}